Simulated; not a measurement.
{"formula": "AgVS2", "space_group": "P6_3/mmc", "property": "magnetic moments under pressure", "method": {"name": "r²SCAN, from cells of slightly less and more volume with the shape and atoms relaxed, at 0 K", "program": "dft", "known_error": "In our tests of r²SCAN on three strongly magnetic metals, the net moment's fall with pressure was within 12% of the measured one in two of them, but three times too small in YFe₂, and in 29 crystals whose d ln m/d ln V was 1 or more, another meta-GGA found no magnetic order in half, and typically differed by a factor of two in the rest."}, "notes": ["The remaining notes are on the crystal's structure and ground state.", "r²SCAN can give a metal moments that are too large, or that the real one lacks, and can choose the wrong order."], "caution": "The crystal's structure or ground state is in some doubt; see the notes after the results.", "values": {"log_moment_slope_with_log_volume": 6.48, "hydrostatic_bulk_modulus_GPa": 63.7}, "structure": {"cell": {"a": 3.246, "c": 15.316}, "sites": [["Ag", "2a", 0, 0, 0], ["V", "2c", "1/3", "2/3", 0.25], ["S", "4e", 0, 0, 0.1565]], "relaxed_in": "r²SCAN", "starting_structure": "a calculated one, made by putting other elements into a structure from the Materials Project or the Crystallography Open Database and relaxing it with the learned potential PET-OMat"}, "ground_state": {"method": "r²SCAN", "program": "dft", "energy_above_hull_meV_per_atom": 6, "magnetic_order": "antiferromagnetic"}, "notes_on_the_results": {"notes": ["With 2% less and more volume (steps of 0.02 in ln V), and the shape and atoms relaxed, in the same magnetic order, the pressure changes by +1.34 and −1.21 GPa, which is a bulk modulus of 63.7 GPa. Each 1% of volume changes a by 0.46% and c by 0.07%.", "The integral of the spin density's size, which is 0.29 μB per atom, changes by −13.76% when squeezed and by +12.17% when stretched, so d ln m/d ln V is 6.48.", "The remaining notes are on the crystal's structure and ground state.", "Learned potentials relaxed some other structures of this formula and put them higher, and DFT didn't calculate them, so one may still be lower.", "In its magnetic order, a distortion strains the crystal by up to 0.4% and shifts atoms by up to 0.06 Å, which is averaged out in the structure that is given.", "The ground state's bands, in r²SCAN, touch or overlap only slightly, and that functional can close a real gap."]}, "run_times": {"this_property": ["r²SCAN relaxation in a fixed cell, 6 runs (16 atoms, 336 k-points, spin-polarised): from 19 s to 59 s (both of those: 2 steps) on 16 vCPUs, summing to 3.0 min."]}}